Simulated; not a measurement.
{"formula": "Si3N4", "space_group": "P6_3/m", "property": "point defect", "of": {"defect": "interstitial Si"}, "method": {"name": "r²SCAN supercell at one k-point, searched from several starting structures in PBEsol, relaxed in VASP, given its energies by single points in our DFT code, corrected for its size, and set against HSE06's band edges, with VASP's changes of energy in a larger supercell of 168 atoms", "program": "VASP 6.6.1 for the supercells' structures, with our DFT code for their energies, our DFT code for the band edges and the permittivity, and pydefect 0.10.1 for the correction", "known_error": "This sort of defect wasn't checked systematically, but donors' levels deeper than 0.1 eV were 0.4 eV from measured ones on average, and anion vacancies' 0.6 eV; formation energies were 0.5 eV off for Schottky and Frenkel pairs, nearly all in halides, and a like calculation of neutral oxygen vacancies was 0.8 eV off; those tests had no larger supercell. All those tests but the oxygen vacancies' had VASP's energies for the supercells, and not our DFT code's. The cells weren't relaxed again in our DFT code, which would usually change the energies only slightly. A capture's relaxation and emission peak are more sensitive to that."}, "notes": ["N₂ is taken as no richer than at 1000 K and 1 bar, and all else is at 0 K.", "The remaining notes are on the crystal's structure and ground state.", "The gap in r²SCAN is typically 20 to 30% too narrow, by our tests."], "caution": "Some of these results are doubtful; see the notes after them.", "values": {"host_band_gap_eV": 5.77, "stable_charges": [3, 2, 1, -1, -2, -3, -4], "further_charges_may_be_stable": true, "transition_levels": [{"charges": "+3/+2", "above_valence_band_eV": 0.33, "below_conduction_band_eV": 5.44}, {"charges": "+2/+1", "above_valence_band_eV": 2.14, "below_conduction_band_eV": 3.63}, {"charges": "+1/-1", "above_valence_band_eV": 3.85, "below_conduction_band_eV": 1.92}, {"charges": "-1/-2", "above_valence_band_eV": 4.67, "below_conduction_band_eV": 1.1}, {"charges": "-2/-3", "above_valence_band_eV": 5.34, "below_conduction_band_eV": 0.42}, {"charges": "-3/-4", "above_valence_band_eV": 5.53, "below_conduction_band_eV": 0.24}], "formation_energy_with_fermi_level_at_valence_band_top_eV": {"+4": 1.23, "+3": 0.77, "+2": 1.1, "+1": 3.24, "0": 7.12, "-1": 10.93, "-2": 15.6, "-3": 20.94, "-4": 26.48}, "formation_energy_with_fermi_level_in_mid_gap_eV": 6.12, "growth_for_these_energies": {"favours_the_defect": "most", "chemical_potentials_from_elements_at_0_K_eV": {"Si": 0.0}, "in_equilibrium_with": ["elemental Si"]}, "opposite_growth": {"chemical_potentials_from_elements_at_0_K_eV": {"Si": -1.62}, "in_equilibrium_with": ["N₂ gas at 1000 K and 1 bar"], "adds_to_formation_energy_eV": 1.62}, "unpaired_electrons": {"+3": 1, "+2": 0, "+1": 1, "-1": 1, "-2": 0, "-3": 1, "-4": 0}, "capture_of_a_carrier": {"charge_before": 2, "captures": "electron", "zero_phonon_line_eV": 3.63, "relaxation_energy_eV": 0.62, "mean_phonon_energy_meV": 79, "huang_rhys_factor": null, "classical_barrier_to_nonradiative_capture_eV": null, "emission_peak_if_radiative_eV": 3.01, "emission_width_at_300_K_eV": 0.55}}, "structure": {"cell": {"a": 7.606, "c": 2.906}, "sites": [["Si", "6h", 0.1755, 0.4061, 0.25], ["N", "2c", "1/3", "2/3", 0.25], ["N", "6h", 0.3303, 0.2991, 0.25]], "relaxed_in": "r²SCAN", "starting_structure": "a measured one from the Crystallography Open Database"}, "ground_state": {"method": "r²SCAN", "program": "our DFT code", "energy_above_hull_meV_per_atom": 0, "magnetic_order": "none"}, "notes_on_the_results": {"notes": ["Charges from +4 to −4 were calculated, in a supercell of 84 atoms whose images lie 9.6 Å apart. There, at one mean-value k-point, away from Γ, VASP relaxed 29 defect structures with PBEsol, and then, with r²SCAN, the best at each charge that the defect held. A relaxation stops, often at its first step in the second functional, once it is predicted to gain under 4 meV more in the first or 8 meV in the second, and that gain is counted. One that runs out of steps may have up to 50 meV left. The size correction (after Kumagai and Oba) uses a static permittivity of 7.7.", "Aligned by the mean electrostatic potential, HSE06's valence-band top lies 0.68 eV below r²SCAN's, and its conduction-band bottom 0.11 eV above r²SCAN's, whose gap is 4.98 eV with the supercell's settings. Unless it is said below, a deep level stays put while those edges move, so its depth changes by that edge's shift.", "The formation energies and levels are from single points in our DFT code with r²SCAN, at the same k-point, on the structures that VASP relaxed: the perfect cell's and the defect's at charges of +4, +3, +2, +1, 0, −1, −2, −3 and −4. The elements' energies are our DFT code's too, as the chemical potentials are. The structures, the spins, the orbitals that decide which states count, the changes in the larger supercell and the relaxation that follows a capture are VASP's. So are r²SCAN's own gap and band edges above, and the energy by which the perfect crystal traps a carrier, which therefore compares only roughly with the energies here.", "With r²SCAN, VASP also relaxed the states that are stable or nearly so in a larger supercell, of 168 atoms whose images lie 13.2 Å apart, and corrected them likewise. That changed their energies by +0.27 eV at +4, +0.21 eV at +3, +0.02 eV at +2, 0.00 eV at +1, +0.01 eV at 0, +0.03 eV at −1, +0.03 eV at −2, +0.08 eV at −3 and +0.22 eV at −4. The results include those changes, while the structures, the relaxation that follows a capture and any other state's energy are the first cell's. Counting from the valence-band top, the first cell alone gave (+3/+2) at 0.52 eV; (+2/+1) at 2.16 eV; (+1/−1) at 3.83 eV; (−1/−2) at 4.67 eV; (−2/−3) at 5.29 eV; (−3/−4) at 5.39 eV. A still larger cell might move (+3/+2) and (−3/−4) by up to as much again, either way.", "The level (+1/−1) takes more than one electron at once, but there the charge 0 lies 0.03 eV higher, so near that a negative U isn't shown.", "At a charge of +2, it has 6 N at 2.41 to 2.49 Å and 6 Si at 2.83 to 2.87 Å. At a charge of +1, with one unpaired electron and 66% of the atoms' spin on one Si, it has 6 N at 2.48 to 2.55 Å and 6 Si at 2.82 to 2.86 Å. At a charge of +3, with one unpaired electron and 48% of the atoms' spin on one Si, it has 3 N at 1.76 to 1.96 Å, and one Si atom has moved 1.0 Å away from it. At a charge of −1, with one unpaired electron and 61% of the atoms' spin on one Si, it has 1 N at 2.08 Å and 1 Si at 2.29 Å. At a charge of −2, it has 1 N at 2.15 Å and 3 Si at 2.29 to 2.57 Å.", "At a charge of +2 the defect can capture an electron from the conduction-band bottom, which frees 3.63 eV. The atoms then move, by 0.8 amu^½ Å in mass-weighted distance, and give 0.62 eV to phonons, so the emission peaks at 3.01 eV. Of that relaxation, 0.23 eV is the correction for the cell's size, mostly for the ions' polarisation beyond it. The motion and its forces are only those within the cell. By the forces that set off that motion, the phonons' mean energy is 79 meV. That makes the band 0.52 eV wide at half its height in the cold, and 0.55 eV at 300 K. The classical barrier to capture and the Huang–Rhys factor are too sensitive to the small forces that were left on the initial structure to be given. Any error in HSE06's gap passes into these energies. Stiff modes rule the phonons' mean energy, so a Huang–Rhys factor made from it would be a lower bound. The electron is taken from its band's edge, though by this method it first traps itself in this crystal, by perhaps 0.28 eV, which would lower the zero-phonon line by as much. In our tests in GaN, this method's emission peaks were 0.15 to 0.9 eV too low.", "That near the conduction-band bottom, and at so high a charge, (−3/−4) may not lie in the gap at all, given the error of the correction for the cell's size.", "At a charge of +4, where it isn't stable, the last carriers may be the band's own, which only so small a cell holds near the defect. The size correction reaches 4.7 eV in the first supercell, so the energy at a charge of +4, +3 and −4 is less sure. The level (+3/+2) lies inside r²SCAN's own valence band, and would leave the gap if it moved with that edge to HSE06's. By this method, the last electron at a charge of −3 and −4 is bound hardly more deeply, if at all, than one that traps itself in the perfect crystal, which gains perhaps 0.28 eV with its self-interaction avoided. So it may belong or pass to the host, and those charges may not be stable. By this method, the last hole at a charge of +3 is bound hardly more deeply, if at all, than one that traps itself in the perfect crystal, which gains 0.16 eV with its self-interaction avoided. So it may belong or pass to the host, and that charge may not be stable. The charge −3 is stable by only 0.09 eV, which is within this method's error, so it may not be stable at all. Its structure at a charge of −3 and −4 isn't described here, and may differ by bonds that are broken or made. Each charge's spin was chosen in PBEsol, at a k-point that splits degenerate levels, so a higher one may be the true one. Only its likeliest places were calculated, so a lower one may have been missed. Only the nearest neighbours are listed, so longer bonds may be left out. HSE06 often makes so wide a gap too narrow, by a few tenths of an eV or, in the widest, by over 2 eV, so levels may lie further from one edge or both than is given, and one just inside the true gap may be missed. The edges' error also passes into the formation energies of charged states, and of those with a shallow or localised carrier."]}, "run_times": {"this_property": ["Our DFT code, r²SCAN single point, 11 runs: from 5 s (14 atoms, 72 k-points) to 68 s (85 atoms, 1 k-point, spin-polarised, charged cell) on 4 vCPUs, summing to 6.8 min.", "Our DFT code, HSE06 single point with band energies (14 atoms, 63 k-points, bands at 6 k-points): 34 s on 16 vCPUs (AMD EPYC).", "Our DFT code, r²SCAN single point with band energies (14 atoms, 160 k-points, bands at 4 k-points): 6 s on 4 vCPUs (AMD EPYC).", "Our DFT code, r²SCAN DFPT Γ-point phonons, permittivity and Born charges with their ground state (14 atoms, 72 k-points, 72-point k-mesh for the density and further k-points of its own for the field's response): 18 s on 16 vCPUs (AMD EPYC).", "pydefect, finite-size charge corrections, 42 runs: 2 to 3 s each on 4 vCPUs, summing to 88 s.", "Its runs, timed or not, include those on the perfect crystal, and any on an element, but not those behind its hull of competing phases."]}}